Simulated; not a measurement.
{"formula": "Sr2NBr", "space_group": "P6_3/mmc", "property": "orbital make-up of the electronic states", "method": {"name": "r²SCAN+rVV10, with Löwdin's projections of the states", "program": "our DFT code", "known_error": "In our tests on 61 crystals, our DFT code and VASP agreed within 0.05 eV on a centre and 1 point on a share nine times in ten, but another choice of orbitals often changes a share by 10 to 60% of itself, and typically moves a centre by 0.1 eV, or by 0.3 for an early metal's d and 0.7 for a metal's p."}, "notes": ["Our DFT code projects the states on free atoms' orbitals, made orthogonal by Löwdin's method, and our own script averages over energy, so counts and shares are approximate.", "A shell's centre is the mean energy of the middle 80% of its filled states, over all its element's atoms, and its marks are the means around their 10% and 90% points. Its count includes its share of the bonds, so a formally empty shell has one too.", "What a shell has below the lowest energy that is counted, as in the 2s bands of N, O and F, is left out, so its count can be short.", "Energies are from the valence-band top, and states are counted down to −12 eV. A shell may have gaps between its marks, so its centre is a mean and needn't be a level. Weight in a distant band can pull a mark far out, and the centre too.", "The shares of the highest filled and the lowest empty state are means over any states that are degenerate with them. Those within 0.3 eV can differ, since a flatter band nearby can outweigh that state.", "The rest of the states lies in shells that aren't named, such as most elements' outer s, or in no orbital, as between the atoms. Most metals' empty p shells aren't projected on, so their neighbours' counts and shares take in part of that weight.", "The empty d shell of Sr is projected on for the shares, and not for the counts.", "The d shell of Sr is wide enough to take in part of the neighbours' states, so its weight in the filled states can be too high.", "These states are calculated without spin–orbit coupling, which would split Br 4p.", "The remaining notes are on the crystal's structure and ground state.", "The gap in r²SCAN+rVV10 is typically 20 to 30% too narrow, by our tests."], "values": {"filled_shells": {"N 2p": {"electrons_per_atom": 4.9, "centre_eV": -0.32, "lower_mark_eV": -0.8, "upper_mark_eV": 0.0}, "Br 4p": {"electrons_per_atom": 5.7, "centre_eV": -4.19, "lower_mark_eV": -4.9, "upper_mark_eV": -3.3}}, "shares_within_0.3_eV_of_the_valence_band_top_percent": {"N 2p": 75, "Sr 4d": 20, "Br 4p": 1, "the rest": 5}, "shares_within_0.3_eV_of_the_conduction_band_bottom_percent": {"Sr 4d": 92, "Br 4p": 1, "N 2p": 1, "the rest": 7}, "shares_of_the_highest_filled_state_percent": {"N 2p": 76, "Sr 4d": 19, "Br 4p": 2, "the rest": 3}, "shares_of_the_lowest_empty_state_percent": {"Sr 4d": 95, "the rest": 5}}, "structure": {"cell": {"a": 3.908, "c": 14.614}, "sites": [["Sr", "4f", "1/3", "2/3", 0.591], ["N", "2a", 0, 0, 0], ["Br", "2c", "1/3", "2/3", 0.25]], "relaxed_in": "r²SCAN+rVV10", "starting_structure": "a calculated one from the Alexandria database"}, "ground_state": {"method": "r²SCAN+rVV10", "program": "our DFT code", "energy_above_hull_meV_per_atom": 0, "magnetic_order": "none"}, "run_times": {"this_property": ["Our DFT code, r²SCAN+rVV10 single point with density of states, 2 runs (8 atoms, 192 k-points, 1,024-point k-mesh for the density of states): 7 to 11 s each on 16 vCPUs (Intel Xeon).", "Of these, the runs added for the analysis of the shells (methods run: r²SCAN+rVV10) used 2.9 vCPU-minutes.", "Of these, the runs added for the analysis of the band edges (methods run: r²SCAN+rVV10) used 1.9 vCPU-minutes.", "A calculation may also rest on runs that weren't added for it."]}}